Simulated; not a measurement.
{"formula": "Mg5Ag2", "space_group": "C2/c", "property": "plasma frequency and Fermi velocity", "method": {"name": "r²SCAN", "program": "The DFT code and BoltzTraP2 26.3.1", "known_error": "In our tests on 28 metals, its plasma frequencies missed the measured ones by 13% in the median and were mostly too high, most of all in the magnets Fe and FeSn, at 1.7 and 2.6 times the measured."}, "notes": ["BoltzTraP2 interpolated the bands from 4616 irreducible k-points. The sums over the Fermi surface are at 300 K, without spin–orbit coupling. The plasma frequency is Drude's, unscreened. All electrons are taken to have one mean free path λ, which isn't calculated. Correlations that make electrons heavier are left out."], "structure": {"cell": {"a": 13.752, "b": 5.152, "c": 7.939, "beta": 97.47}, "sites": [["Mg", "4e", 0, 0.2496, 0.25], ["Mg", "8f", 0.121, 0.1842, 0.9489], ["Mg", "8f", 0.2175, 0.3402, 0.3213], ["Ag", "8f", 0.0859, 0.3137, 0.5957]], "relaxed_in": "r²SCAN", "starting_structure": "a calculated one from the Alexandria database"}, "values": {"plasma_frequency_eV": 6.15, "rms_fermi_velocity_1e5_m_per_s": 9.77, "resistivity_times_mean_free_path_1e-16_ohm_m2": 13.6, "lowest_plasma_frequency_eV": 5.83, "highest_plasma_frequency_eV": 6.53, "resistivity_times_mean_free_path_along_best_axis_1e-16_ohm_m2": 12.4, "resistivity_times_mean_free_path_along_worst_axis_1e-16_ohm_m2": 15.3}, "ground_state": {"method": "r²SCAN", "program": "dft", "energy_above_hull_meV_per_atom": 29, "magnetic_order": "none"}, "notes_on_the_results": {"notes": ["The plasma frequency is 6.53 eV at 7° from c, 6.06 along b and 5.83 at 7° from the normal to the bc plane, with a root mean square of 6.15. On their own k-mesh, these sums have 0.30 states per eV and atom at the Fermi level.", "The resistivity times λ is 12.4 × 10⁻¹⁶ Ω m² at 6° from c, 13.4 along b and 15.3 at 6° from the normal to the bc plane, with a harmonic mean of 13.6."]}, "run_times": {"this_property": ["r²SCAN single point with band energies, 14 runs (14 atoms, 192 k-points): from 14 s (bands at 85 k-points) to 71 s (bands at 831 k-points) on 16 vCPUs (Intel Xeon), summing to 11 min.", "BoltzTraP2, band interpolation and Boltzmann transport, 4 runs (14 atoms): from 8 s (8 bands, 221 irreducible k-points) to 21 s (9 bands, 1,662 irreducible k-points) on 4 vCPUs (AMD EPYC), summing to 53 s.", "BoltzTraP2, band interpolation and Boltzmann transport (14 atoms, 9 bands, 4,616 irreducible k-points): 64 s on 32 vCPUs (AMD EPYC).", "Together these used 3.5 vCPU-hours."]}}